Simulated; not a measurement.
{"property": "hyperfine couplings of a paramagnetic defect, as ESR and ENDOR would see them", "host": "silicon", "formula": "Si", "defect": "In on a site of Si", "symbol": "In_Si", "charge": 0, "spin_S": "1/2", "method": "Every coupling is calculated by DFT, and not measured, in the plane-wave PAW program VASP 6.6.1 (a patched build), with the tensors as in Szász, Hornos, Marsman and Gali (Phys. Rev. B 88, 075202). Each is under its method's name: the screened hybrid HSE06; DD-PBE0, an unscreened hybrid with a share of 1/ε∞ = 0.089 of exact exchange (with ε∞ from HSE06 in our DFT code); the meta-GGA r²SCAN; or the GGA PBEsol. With less exact exchange a trapped carrier tends to spread further. The cell has 216 sites, on r²SCAN's lattice from our DFT code, with the Γ point alone, a cutoff of 280 eV and the PAW files In and Si_GW. The starting structure and the spin came from an earlier search over sites, shapes and spins, in r²SCAN and HSE06 in our DFT code. That state was first relaxed more tightly in HSE06 in that program. HSE06 relaxed it at that spin, aiming at forces under 0.05 eV/Å. Each method was then made self-consistent at that one structure and spin, from HSE06's orbitals. To show the one k-point's error, which is probably smaller in the hybrids, PBEsol was also run on a 2×2×2 Monkhorst–Pack mesh. It leaves out the frozen core's polarisation at In and Si. No quadrupole coupling is given for In, as the field gradient there depends too much on the PAW file or on spin–orbit coupling. The calculation is scalar-relativistic, with no spin–orbit coupling, and so has no g shift and no orbital term. It has no vibrations either. Nuclear spins, moments and abundances are from EasySpin's table, after Stone (IAEA INDC(NDS)-0658 and 0650).", "lab_check": "For nuclei other than transition-metal guests' own, the method passed its check against 73 measured couplings of 45 centres: HSE06's median error in a coupling's size was 7%, with 65 within 30%. DD-PBE0's was 7%, r²SCAN's 10% and PBEsol's 19%. HSE06's median error in 16 measured quadrupole couplings' sizes was 8%, and 58 of 71 centres had the point group of their source's model. Signs weren't checked, and many of the measured values were read from abstracts or from others' tables. Another 8 measured centres have no finished calculation.", "known_error": "In tests in HSE06 on a few centres, the largest coupling of the atom with the most spin changed by up to 7% in a cell twice as large (5 centres, in SiC, AlN, Si₃N₄ and HfO₂), by up to 3% with a higher cutoff and finer grids (9 centres), and by under 1% when relaxed further (10). In the first two of those tests, weaker couplings changed by up to 11% and 6%. All of those were at the Γ point. For five more centres in smaller cells of InGaZnO₄, In₂O₃ and ZnO, three of them at a mean-value point, the higher cutoff and finer grids changed none by over 4%. In narrower gaps the spin reaches further, and the errors are larger: for Se⁺ in Si, in PBEsol, 512 sites on a mesh changed the nearest Si's coupling by about 20%, and a weaker one by over a factor of two. Each PAW file was tested on a few small radicals or free ions, against all-electron X2C in PySCF in the same functional, with the coupling's operator by our own code. Each isotope below has VASP's error in a for the worst test with s-like spin, and for the worst with pure p or d spin, whose a comes from polarisation alone, where there was such a test. Those errors are percentages of the all-electron HSE06 value, and a positive one lies on the side away from zero. With p or d spin, much of r²SCAN's and PBEsol's difference from HSE06 in a is this error in the core's treatment, so b and the atoms' spins compare the functionals more fairly. The field gradients weren't tested in that way. Quadrupole couplings of B, Zn, Ga, Ge and In may be somewhat off. Searching 61 defects again, with three times the random moves, found a lower state at 7 of their 183 stable charges (4%).", "definitions": "Couplings are for H = S·A·I, with the state's whole spin S, and include the sign of the isotope's magnetic moment. The isotropic part a is the contact term. The axial part b is half of the dipolar principal value of largest size, so an axial tensor has a + 2b along its axis and a − b across it. At g = 2, 28.0 MHz splits a line by 1 mT. Vzz is the electric field gradient's principal value of largest size, and η is |Vxx − Vyy|/|Vzz|. In the methods other than HSE06, b and Vzz are from the principal values whose axes lie nearest to HSE06's. An atom's spin is the net spin, in electrons, of all the space that is nearer to it than to any other atom, so a vacancy's is shared among its neighbours. The parts by angular momentum are those within its PAW sphere, which misses much of a diffuse orbital and can take in some of a neighbour's. Places are in Å from the defect's middle. They and the axes are in the Cartesian frame of the primitive cell below. A small v is a vacancy.", "notes": ["In HSE06 28% of the net spin lies on the half of the cell's atoms that are furthest from the defect and from its main spins, so the cell is too small for this state, and its couplings would be quite different in a real crystal."], "structure_in_HSE06": {"in_words": "One In lies on a 4-fold site of Si, with 4 Si at 2.51 to 2.56 Å.", "atoms_as_element_x_y_z_spin": ["In 0.00 0.00 0.00 0.07", "Si -1.47 -1.47 1.42 0.01", "Si 1.47 1.47 1.42 0.01", "Si 1.45 -1.45 -1.53 0.09", "Si -1.45 1.45 -1.53 0.09"]}, "spin_on_all_atoms_by_element": {"HSE06": {"In": 0.07, "Si": 0.94}, "DD-PBE0": {"In": 0.05, "Si": 0.95}, "r²SCAN": {"In": 0.05, "Si": 0.95}, "PBEsol": {"In": 0.04, "Si": 0.96}, "PBEsol on the mesh": {"In": 0.05, "Si": 0.95}}, "isotopes": {"¹¹⁵In": {"I": "9/2", "γ/2π_MHz/T": 9.386, "Q_barn": 0.77, "natural_abundance_percent": 95.71, "tests_on_radicals": {"with s-like spin": {"all_electron_a_in_HSE06_MHz": 3007, "VASP's_error_percent": {"HSE06": -1, "r²SCAN": 1, "PBEsol": 4}}, "with pure p spin": {"all_electron_a_in_HSE06_MHz": -489, "VASP's_error_percent": {"HSE06": 8, "r²SCAN": 53, "PBEsol": 2}}, "VASP's_error_in_b_in_HSE06_percent": 2}}, "²⁹Si": {"I": "1/2", "γ/2π_MHz/T": -8.465, "natural_abundance_percent": 4.6832, "tests_on_radicals": {"with s-like spin": {"all_electron_a_in_HSE06_MHz": -416, "VASP's_error_percent": {"HSE06": 1, "r²SCAN": -5, "PBEsol": 2}}, "with pure p spin": {"all_electron_a_in_HSE06_MHz": -145, "VASP's_error_percent": {"HSE06": 3, "r²SCAN": -15, "PBEsol": 8}}, "VASP's_error_in_b_in_HSE06_percent": -1}}}, "about_the_shells": "No symmetry was imposed on the runs. The approximate point group has those of the crystal's operations that keep the nearby atoms within 0.07 Å (0.2 Å in a flexible network, if its bonds match), and the main spins and their couplings within 15%, in HSE06 or on a mesh if one was run. Spins and tensors are averaged over it, since the supercell and its k-point often have less symmetry than the defect. Where they split like nuclei by more than that, the group found is too low. A shell is the nuclei of one element that lie about as far from the defect's middle and whose principal values match within about 5% of the largest, by symmetry or by chance. Its values are their mean, and its place, neighbours and axis are those of one of them. Only the defect's own atoms, those with the most spin and the most strongly coupled are given, and none that lies nearly as close to the defect's image in the next cell. The values are for one frozen structure, whose spin can be gathered on fewer atoms than ESR finds. A real centre that hops or tunnels between like distortions shows their average, and one on another of the host's sites may differ.", "approximate_point_group": "C2v", "shells": [{"nucleus": "¹¹⁵In", "count": 1, "role": "the defect's own", "place_Å": "0.00 0.00 0.00", "from_the_nearest_atom_with_the_most_spin_Å": 2.56, "neighbours": "4 Si at 2.51 to 2.56 Å", "spin_on_each_atom": {"HSE06": 0.066, "DD-PBE0": 0.051, "r²SCAN": 0.05, "PBEsol": 0.041, "PBEsol on the mesh": 0.052}, "spin_in_its_sphere_in_HSE06": {"p": 0.086, "d": 0.013}, "isotropic_a_MHz": {"HSE06": -92.2, "DD-PBE0": -58.8, "PBEsol": -24.3, "PBEsol on the mesh": -32.0}, "axial_b_MHz": {"HSE06": 47.1, "DD-PBE0": 36.3, "r²SCAN": 35.6, "PBEsol": 28.0, "PBEsol on the mesh": 21.5}, "principal_values_in_HSE06_MHz": [-141, -138, 2.03], "axis_of_b_in_HSE06": "0.71 -0.71 0.00"}, {"nucleus": "²⁹Si", "count": 2, "role": "the one with the most spin in HSE06", "place_Å": "1.45 -1.45 -1.53", "neighbours": "3 Si at 2.32 to 2.35 Å and 1 In at 2.56 Å", "spin_on_each_atom": {"HSE06": 0.095, "DD-PBE0": 0.074, "r²SCAN": 0.072, "PBEsol": 0.057, "PBEsol on the mesh": 0.061}, "spin_in_its_sphere_in_HSE06": {"s": 0.002, "p": 0.04, "d": 0.001}, "isotropic_a_MHz": {"HSE06": -14.9, "DD-PBE0": -10.6, "r²SCAN": -16.4, "PBEsol": -9.79, "PBEsol on the mesh": -9.86}, "axial_b_MHz": {"HSE06": -13.0, "DD-PBE0": -10.0, "r²SCAN": -9.83, "PBEsol": -7.59, "PBEsol on the mesh": -7.42}, "principal_values_in_HSE06_MHz": [-40.9, -2.14, -1.55], "axis_of_b_in_HSE06": "0.65 -0.65 -0.39"}, {"nucleus": "²⁹Si", "count": 2, "place_Å": "-4.09 4.09 -1.39", "from_the_nearest_atom_with_the_most_spin_Å": 3.74, "neighbours": "4 Si at 2.36 Å", "spin_on_each_atom": {"HSE06": 0.025, "DD-PBE0": 0.021, "r²SCAN": 0.021, "PBEsol": 0.018, "PBEsol on the mesh": 0.017}, "spin_in_its_sphere_in_HSE06": {"s": 0.001, "p": 0.011, "d": 0.001}, "isotropic_a_MHz": {"HSE06": -4.25, "DD-PBE0": -3.51, "r²SCAN": -6.59, "PBEsol": -3.98, "PBEsol on the mesh": -3.69}, "axial_b_MHz": {"HSE06": -3.85, "DD-PBE0": -3.24, "r²SCAN": -3.2, "PBEsol": -2.72, "PBEsol on the mesh": -2.33}, "principal_values_in_HSE06_MHz": [-12.0, -0.6, -0.2], "axis_of_b_in_HSE06": "0.66 -0.66 0.34"}, {"nucleus": "²⁹Si", "count": 2, "place_Å": "-2.73 2.73 -0.03", "from_the_nearest_atom_with_the_most_spin_Å": 2.35, "neighbours": "4 Si at 2.35 to 2.36 Å", "spin_on_each_atom": {"HSE06": 0.026, "DD-PBE0": 0.023, "r²SCAN": 0.021, "PBEsol": 0.02, "PBEsol on the mesh": 0.019}, "spin_in_its_sphere_in_HSE06": {"p": 0.011, "d": 0.002}, "isotropic_a_MHz": {"HSE06": 0.38, "DD-PBE0": 0.06, "r²SCAN": -2.89, "PBEsol": -1.15, "PBEsol on the mesh": -1.38}, "axial_b_MHz": {"HSE06": -3.94, "DD-PBE0": -3.27, "r²SCAN": -3.17, "PBEsol": -2.73, "PBEsol on the mesh": -2.12}, "principal_values_in_HSE06_MHz": [-7.5, 4.6, 4.03], "axis_of_b_in_HSE06": "0.69 -0.69 -0.19"}, {"nucleus": "²⁹Si", "count": 2, "place_Å": "1.47 1.47 1.42", "from_the_nearest_atom_with_the_most_spin_Å": 4.15, "neighbours": "3 Si at 2.33 to 2.34 Å and 1 In at 2.51 Å", "spin_on_each_atom": {"HSE06": 0.007, "DD-PBE0": 0.008, "r²SCAN": 0.007, "PBEsol": 0.009, "PBEsol on the mesh": 0.016}, "spin_in_its_sphere_in_HSE06": {"s": -0.001, "p": 0.003, "d": 0.001}, "isotropic_a_MHz": {"HSE06": 5.25, "DD-PBE0": 3.53, "r²SCAN": 1.87, "PBEsol": 1.83, "PBEsol on the mesh": 0.63}, "axial_b_MHz": {"HSE06": -1.64, "DD-PBE0": -1.55, "r²SCAN": -1.54, "PBEsol": -1.43, "PBEsol on the mesh": -0.3}, "principal_values_in_HSE06_MHz": [7.22, 6.57, 1.97], "axis_of_b_in_HSE06": "0.71 -0.71 0.00"}, {"nucleus": "²⁹Si", "count": 4, "place_Å": "-4.11 1.36 -4.14", "from_the_nearest_atom_with_the_most_spin_Å": 3.73, "neighbours": "4 Si at 2.35 to 2.36 Å", "spin_on_each_atom": {"HSE06": 0.014, "DD-PBE0": 0.013, "r²SCAN": 0.013, "PBEsol": 0.011, "PBEsol on the mesh": 0.013}, "spin_in_its_sphere_in_HSE06": {"p": 0.007, "d": 0.001}, "isotropic_a_MHz": {"HSE06": -2.3, "DD-PBE0": -1.9, "r²SCAN": -3.94, "PBEsol": -2.17, "PBEsol on the mesh": -2.27}, "axial_b_MHz": {"HSE06": -2.38, "DD-PBE0": -2.08, "r²SCAN": -2.09, "PBEsol": -1.79, "PBEsol on the mesh": -1.78}, "principal_values_in_HSE06_MHz": [-7.06, 0.12, 0.06], "axis_of_b_in_HSE06": "0.67 -0.60 0.44"}, {"nucleus": "²⁹Si", "count": 2, "place_Å": "-5.45 5.45 -0.03", "from_the_nearest_atom_with_the_most_spin_Å": 5.85, "neighbours": "4 Si at 2.36 Å", "spin_on_each_atom": {"HSE06": 0.014, "DD-PBE0": 0.013, "r²SCAN": 0.013, "PBEsol": 0.012, "PBEsol on the mesh": 0.01}, "spin_in_its_sphere_in_HSE06": {"p": 0.007, "d": 0.001}, "isotropic_a_MHz": {"HSE06": -1.4, "DD-PBE0": -1.25, "r²SCAN": -3.32, "PBEsol": -1.84, "PBEsol on the mesh": -1.52}, "axial_b_MHz": {"HSE06": -2.26, "DD-PBE0": -2.04, "r²SCAN": -2.04, "PBEsol": -1.83, "PBEsol on the mesh": -1.27}, "principal_values_in_HSE06_MHz": [-5.91, 0.95, 0.76], "axis_of_b_in_HSE06": "0.69 -0.69 -0.19"}, {"nucleus": "²⁹Si", "count": 4, "place_Å": "0.00 -2.75 -2.79", "from_the_nearest_atom_with_the_most_spin_Å": 2.32, "neighbours": "4 Si at 2.32 to 2.36 Å", "spin_on_each_atom": {"HSE06": 0.008, "DD-PBE0": 0.008, "r²SCAN": 0.007, "PBEsol": 0.008, "PBEsol on the mesh": 0.01}, "spin_in_its_sphere_in_HSE06": {"p": 0.003, "d": 0.001}, "isotropic_a_MHz": {"HSE06": 3.43, "DD-PBE0": 2.34, "r²SCAN": 1.09, "PBEsol": 1.17, "PBEsol on the mesh": 0.78}, "axial_b_MHz": {"HSE06": -1.45, "DD-PBE0": -1.35, "r²SCAN": -1.32, "PBEsol": -1.22, "PBEsol on the mesh": -1.04}, "principal_values_in_HSE06_MHz": [5.1, 4.68, 0.53], "axis_of_b_in_HSE06": "-0.50 0.80 0.34"}], "agreement_between_methods": {"about": "Each is against HSE06. The overlap is 1 − Σ|s − s′|/Σ(|s| + |s′|) over all atoms, and is 1 where their spins are the same. The counts and the mean are over the shells above that have a principal value of 5 MHz or more in HSE06, and the mean is of the changes' sizes, in the principal value whose axis lies nearest to that of HSE06's largest.", "DD-PBE0": {"overlap_of_the_atoms'_spins": 0.92, "shells_with_the_same_sign_of_a": "8 of 8", "same_strongest_shell": true, "mean_change_in_the_largest_principal_value_percent": 20}, "r²SCAN": {"overlap_of_the_atoms'_spins": 0.91, "shells_with_the_same_sign_of_a": "7 of 8", "same_strongest_shell": true, "mean_change_in_the_largest_principal_value_percent": 27}, "PBEsol": {"overlap_of_the_atoms'_spins": 0.85, "shells_with_the_same_sign_of_a": "7 of 8", "same_strongest_shell": true, "mean_change_in_the_largest_principal_value_percent": 33}}, "host_crystal": {"space_group": "Fd-3m", "primitive_cell_Å": ["0.0000 2.7221 -2.7221", "-2.7221 -2.7221 0.0000", "0.0000 2.7221 2.7221"], "supercell_matrix": [[-3, -6, -3], [-3, 0, 3], [-3, 0, -3]], "nearest_image_Å": 16.3}, "run_times": ["a rough start in PBEsol or PBEsol+U, an HSE06 relaxation, and the couplings in HSE06 and then in the three other methods, and in PBEsol on a mesh, in VASP (216 atoms): 2,852 s on 32 vCPUs (Intel Xeon)."]}